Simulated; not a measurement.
{"formula": "CsKTl2Br4", "space_group": "P2/m", "property": "band gap", "method": {"name": "HSE06, without phonons or spin–orbit coupling, but for the values that name the coupling", "program": "dft", "known_error": "In our tests on ten halides of Tl or Pb, HSE06 without spin–orbit coupling missed the measured gap by 0.3 eV on average, either way."}, "notes": ["The change that spin–orbit coupling makes to the gap is from HSE06 made self-consistent with it.", "In our tests on five halides of Tl or Pb, HSE06's gap with the coupling was 0.4 to 1.0 eV narrower than the measured one.", "Coordinates of k are in the reciprocal axes of the conventional cell."], "values": {"band_gap_eV": 3.78, "gap_type": "indirect", "valence_top_at": "zone-boundary point k = (0, 0.5, 0.5)", "conduction_bottom_at": "zone-boundary point k = (0.5, 0, 0)", "least_direct_gap_eV": 3.9, "least_direct_gap_at": "zone-boundary point k = (0.5, 0, 0)", "band_gap_with_spin_orbit_eV": 3.57, "least_direct_gap_with_spin_orbit_eV": 3.67}, "structure": {"cell": {"a": 8.257, "b": 4.767, "c": 8.319, "beta": 109.34}, "sites": [["Cs", "1a", 0, 0, 0], ["K", "1f", 0, 0.5, 0.5], ["Tl", "1e", 0.5, 0.5, 0], ["Tl", "1g", 0.5, 0, 0.5], ["Br", "2m", 0.2541, 0, 0.7395], ["Br", "2n", 0.2636, 0.5, 0.2673]], "relaxed_in": "r²SCAN+rVV10", "starting_structure": "a calculated one from the Alexandria database"}, "ground_state": {"method": "r²SCAN+rVV10", "program": "dft", "energy_above_hull_meV_per_atom": 46, "band_gap_eV": 3.26, "band_gap_with_spin_orbit_eV": 3.04, "magnetic_order": "none"}, "run_times": {"this_property": ["HSE06 single point with band energies (8 atoms, 16 k-points, bands at 2 k-points): 7 s on 16 vCPUs (AMD EPYC).", "HSE06 single point (8 atoms, 12 k-points): 9 s on 16 vCPUs (Intel Xeon).", "HSE06+SOC single point (8 atoms, 12 k-points): 28 s on 16 vCPUs (Intel Xeon).", "Together these used 12 vCPU-minutes."]}}